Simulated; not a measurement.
{"formula": "MnIr2Pt", "space_group": "P4/mmm", "property": "relaxed structure and formation energy", "method": {"name": "r²SCAN", "program": "dft", "known_error": "On magnetic metals in our tests, it missed measured formation enthalpies by 0.08 eV per atom and volumes by 2% on average. Its competing phases and elements may have used any of our builds. Put on one zero, their energies agreed within 0.13 meV per atom in nine of ten, but about one magnetic run in fifty ended in another state."}, "notes": ["A learned potential took the relaxation's first steps, and DFT finished it. No distortion of lower symmetry was looked for, except any that an order of spins or orbitals brings, so the crystal may be unstable against one.", "The values with spin–orbit coupling rest on a further run, with no atom moved and the spins started along c. All the others leave it out.", "The hull is built from a list of measured and predicted phases of these elements, in the same method. Most of those were relaxed by a learned potential and then loosely by DFT, which in a few left the potential's cell as it was.", "In our tests the cohesive energies of 22 transition metals missed by 0.4 eV per atom on average, and a compound carries its elements' errors in proportion.", "The states at the Fermi level are averaged over about 0.1 eV.", "The formation energy is relative to antiferromagnetic δ-Mn (lower in r²SCAN than its usual form), fcc Ir and fcc Pt.", "Our list of phases has no other structure of this formula, so none was compared.", "r²SCAN can give a metal moments that are too large, or that the real one lacks, and can choose the wrong order."], "values": {"formation_energy_eV_per_atom": -0.283, "energy_above_hull_meV_per_atom": 97, "cohesive_energy_eV_per_atom": 6.07, "band_gap_eV": 0.0, "states_at_fermi_level_per_eV_per_atom": 0.68, "unenhanced_sommerfeld_coefficient_mJ_per_K2_per_mol_of_atoms": 1.6, "density_g_per_cm3": 18.48, "volume_Å3_per_atom": 14.25, "magnetic_order": "antiferromagnetic", "kind_of_order_is_decided_in_this_method": true, "net_moment_μB_per_formula_unit": 0.0, "formation_energy_with_spin_orbit_eV_per_atom": -0.283, "band_gap_with_spin_orbit_eV": 0.0, "states_at_fermi_level_with_spin_orbit_per_eV_per_atom": 0.73, "dimensions_of_bonding": 3, "is_polar": false, "nearest_neighbours_Å": {"Ir–Pt": 2.72, "Mn–Ir": 2.72}, "neighbours": {"Mn": "8 Ir at 2.72 Å and 4 Pt at 2.73 Å [cuboctahedron]", "Ir": "4 Mn at 2.72 Å, 4 Pt at 2.72 Å and 4 Ir at 2.73 Å [cuboctahedron]", "Pt": "8 Ir at 2.72 Å and 4 Mn at 2.73 Å [cuboctahedron]"}, "shortest_distances_of_other_pairs_Å": {"Mn–Mn": 3.83, "Pt–Pt": 3.83}, "lowest_mixture_of_other_formulas": [{"formula": "MnPt", "space_group": "P4/mmm", "share_of_atoms": 0.5, "formation_energy_eV_per_atom": -0.76, "structure_is_from": "the Materials Project"}, {"formula": "Ir", "share_of_atoms": 0.5}], "energy_above_that_mixture_meV_per_atom": 97}, "structure": {"cell": {"a": 3.857, "c": 3.833}, "sites": [["Mn", "1a", 0, 0, 0], ["Ir", "2e", 0, 0.5, 0.5], ["Pt", "1c", 0.5, 0.5, 0]], "relaxed_in": "r²SCAN", "before_relaxation": {"source": "a calculated one from the Alexandria database", "space_group": "P4/mmm", "cell": {"a": 3.875, "c": 3.829}, "sites": [["Mn", "1a", 0, 0, 0], ["Ir", "2e", 0, 0.5, 0.5], ["Pt", "1c", 0.5, 0.5, 0]]}}, "run_times": {"relaxation_and_ground_state": ["The learned potential PET-OMat, first guess at the structure, which DFT may not use (4 atoms): 11 s on 4 vCPUs (AMD EPYC).", "r²SCAN single point, 10 runs (spin-polarised): from 7 s (4 atoms, 150 k-points) to 18 s (8 atoms, 384 k-points, light settings) on 4 vCPUs (AMD EPYC), summing to 1.9 min.", "r²SCAN single point (8 atoms, 800 k-points, spin-polarised): 13 s on 16 vCPUs (AMD EPYC).", "r²SCAN relaxation (4 atoms, 640 k-points, spin-polarised, 6 steps): 17 s on 4 vCPUs (AMD EPYC).", "r²SCAN relaxation, 2 runs (spin-polarised): 14 s (4 atoms, 3,456 k-points, 4 steps) and 14 s (8 atoms, 320 k-points, 5 steps) on 16 vCPUs (AMD EPYC).", "r²SCAN single point with band energies (8 atoms, 800 k-points, bands at 330 k-points, spin-polarised): 22 s on 16 vCPUs (AMD EPYC).", "r²SCAN single point with density of states (8 atoms, 160 k-points, 1,280-point k-mesh for the density of states, spin-polarised): 21 s on 16 vCPUs (AMD EPYC).", "r²SCAN+SOC single point with density of states (8 atoms, 160 k-points, 1,280-point k-mesh for the density of states): 37 s on 16 vCPUs (AMD EPYC).", "Together these used 42 vCPU-minutes."]}}